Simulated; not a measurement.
{"formula": "WP4O12", "space_group": "C2/c", "property": "band gap", "method": {"name": "HSE06, without phonons or spin–orbit coupling", "program": "dft", "known_error": "In our one test on a magnet of a 4d or 5d metal HSE06's gap was about 2 eV wider than the measured one, and in 44 magnetic insulators of 3d metals it missed by 0.7 eV on average."}, "notes": ["Those differ slightly, which adds to the error of any difference between the runs, and can by itself fail a check.", "Spin–orbit coupling, which is left out, may change this gap.", "An atomic sphere holds only a third to three quarters of a 4d or 5d ion's spin.", "Coordinates of k are in the reciprocal axes of the conventional cell.", "The remaining notes are on the crystal's structure and ground state.", "The gap in r²SCAN+U may be too narrow, but a U on Mo or W can also open a gap in a crystal that is really a metal.", "The magnetic orders were compared without spin–orbit coupling, which is strong on W, and can change which is lowest.", "r²SCAN+U can choose the wrong magnetic order, or give one to a crystal that really has none."], "caution": "Some of these results are doubtful; see the notes after them.", "structure": {"cell": {"a": 14.895, "b": 7.362, "c": 9.437, "beta": 116.02}, "sites": [["W", "4e", 0, 0.1697, 0.25], ["P", "8f", 0.1253, 0.1505, 0.6582], ["P", "8f", 0.1651, 0.4573, 0.2103], ["O", "8f", 0.0483, 0.1739, 0.4927], ["O", "8f", 0.0976, 0.0274, 0.7608], ["O", "8f", 0.1007, 0.3539, 0.2705], ["O", "8f", 0.1523, 0.3354, 0.7497], ["O", "8f", 0.1563, 0.4263, 0.0526], ["O", "8f", 0.2234, 0.0793, 0.6525]], "relaxed_in": "r²SCAN+U (U = 3 eV on W)", "starting_structure": "a calculated one from the Alexandria database"}, "values": {"band_gap_eV": 2.14, "gap_type": "direct", "valence_top_at": "Γ", "conduction_bottom_at": "Γ", "least_direct_gap_eV": 2.14, "band_gap_with_spin_orbit_eV": null, "sizes_of_the_largest_moments_within_atomic_spheres_μB": {"W": 0.91}}, "ground_state": {"method": "r²SCAN+U", "program": "dft", "energy_above_hull_meV_per_atom": 10, "band_gap_eV": 2.34, "band_gap_with_spin_orbit_eV": 2.23, "magnetic_order": "antiferromagnetic"}, "notes_on_the_results": {"notes": ["The valence bands are as high at the zone-boundary point k = (0.5, 0.5, −0.5), to within 0.01 eV.", "HSE06 can hold up moments and open a false gap in a compound of a 4d or 5d metal that is really a metal, as many ruthenates and molybdates are.", "HSE06 with spin–orbit coupling isn't set up here for magnets. The change that the coupling makes in r²SCAN+U would leave a gap of 2.04 eV, but what it does to this partly filled shell there needn't hold in HSE06."]}, "run_times": {"this_property": ["HSE06 single point with band energies (34 atoms, 16 k-points, bands at 5 k-points, spin-polarised): 3.0 min on 16 vCPUs (AMD EPYC).", "PBEsol+U single point, 2 runs (34 atoms, 9 k-points, spin-polarised): 22 to 26 s each on 4 vCPUs (AMD EPYC).", "PBEsol+U search for the lowest filling of the orbitals (34 atoms, 9 k-points, spin-polarised, light settings): 96 s on 4 vCPUs (AMD EPYC).", "HSE06 single point with band energies (34 atoms, 16 k-points, bands at 5 k-points, spin-polarised): 8.5 min on 16 vCPUs (AMD EPYC).", "Together these used 3.2 vCPU-hours."]}}